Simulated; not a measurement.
{"formula": "YCuAl", "space_group": "P-62m", "property": "dilute substitutional solute", "of": {"solute": "Ru"}, "method": {"name": "r²SCAN supercell, relaxed in a fixed cell and corrected for its strain", "program": "dft", "known_error": "In pure non-magnetic metals, plain r²SCAN missed 22 measured heats of solution by 0.13 eV on average and up to 0.5, 32 changes of volume by 0.6 Å³ and up to 3.8, with transition metals' the worst, and 18 bindings with a vacancy by 0.07 eV and up to 0.2, and all three heats at saturation were 0.3 to 0.7 eV too high; no compound was checked."}, "notes": ["One atom of Ru took the place of one of Cu or Al or Y in a supercell of 54 atoms that repeats every 10.6 Å, and the atoms were relaxed in the fixed cell. Each of four unlike sites was calculated.", "An element's sites are numbered in the order in which the structure lists them."], "caution": "The crystal's structure or ground state is in some doubt; see the notes after the results.", "values": {"replaces": "Cu", "site": ["Cu", "2d", "1/3", "2/3", 0.5], "heat_of_solution_from_its_element_eV": -0.84, "chemical_potential_of_the_replaced_atom_for_that_heat_from_its_element_eV": -0.52, "heat_of_solution_at_saturation_eV": 0.11, "change_of_volume_Å3_per_solute_atom": -0.8}, "structure": {"cell": {"a": 7.034, "c": 3.995}, "sites": [["Y", "3f", 0.4147, 0, 0], ["Cu", "1a", 0, 0, 0], ["Cu", "2d", "1/3", "2/3", 0.5], ["Al", "3g", 0.7668, 0, 0.5]], "relaxed_in": "r²SCAN", "starting_structure": "a calculated one from the Materials Project"}, "ground_state": {"method": "r²SCAN", "program": "dft", "energy_above_hull_meV_per_atom": 0, "magnetic_order": "none"}, "notes_on_the_results": {"notes": ["Its heat of solution on Cu2 is −0.84 eV, counted from hcp Ru (space group P6_3/mmc), so dissolving it gives off heat. That is for the growth of the host that favours the solute most, with a chemical potential, counted from the element at 0 K, of −0.52 eV for Cu, in equilibrium with solid YAl from the Materials Project. The heat would be −0.38 eV on Cu1, 0.23 eV on Al and 1.86 eV on Y, in the growth that favours each. So those differences needn't be site preferences. The Ru prefers the site of Cu2 to that of Al by 1.24 eV where the host is grown poorest in Cu, the site of Cu2 to that of Al by 1.02 eV where it is poorest in Al, and the site of Cu2 to that of Al by 1.10 eV where it is poorest in Y. At saturation the heat on Cu2 is 0.11 eV, with chemical potentials, counted from the elements at 0 K, of −0.61 eV for Ru and −0.18 eV for Cu, in equilibrium with solid Y₆Ru₅Al₇ (structure by analogy) and solid YCu₂ from the Materials Project. That heat depends on how stable solid Y₆Ru₅Al₇ really is, for which only a predicted structure was used. The higher the heat at saturation, the less dissolves.", "With the Ru on Cu2, relaxing moves the nearest atoms: 3 Al by 0.01 Å inwards; 6 Y by 0.05 Å inwards. The Ru stays on the site, and as nearest neighbours has 3 Al at 2.76 Å and 6 Y at 2.86 Å. By the cell's stress and the host's bulk modulus, each atom of Ru would shrink the crystal by 0.8 Å³, or 4% of a mean atom's volume. The Ru has next to no moment.", "On Cu1 the Ru would change the volume by +3.3 Å³, and has 6 Al at 2.59 Å and 3 Y at 2.89 Å. On Al it would change the volume by −3.9 Å³, and has 4 Cu at 2.63 to 2.84 Å, 2 Al at 2.78 Å and 5 Y at 3.08 to 3.16 Å. On Y it would change the volume by −18.9 Å³, and has 5 Cu at 2.58 to 2.81 Å and 6 Al at 2.80 to 3.39 Å.", "No site between the atoms was calculated. Each cell was relaxed again after the Ru had been pushed 0.3 Å off its place, so that no symmetry could hold it. That gained no more than 0.02 eV. A lower form may still have been missed. Zero-point motion and the entropy of vibrations are left out.", "The remaining notes are on the crystal's structure and ground state.", "Learned potentials relaxed some other structures of this formula and put them higher, and DFT didn't calculate them, so one may still be lower."]}, "run_times": {"this_property": ["Choice of a supercell: 2 s on 16 vCPUs (AMD EPYC).", "r²SCAN single point, 11 runs: from 36 s (9 atoms, 1,050 k-points) to 2.2 min (54 atoms, 3×3×3 k-mesh, spin-polarised) on 16 vCPUs, summing to 17 min.", "r²SCAN relaxation in a fixed cell, 12 runs (54 atoms, 3×3×3 k-mesh): from 29 s (4 steps) to 98 s (7 steps) on 16 vCPUs (AMD EPYC), summing to 11 min.", "Together these used 7.6 vCPU-hours.", "Its runs, timed or not, include those on the perfect crystal, but not any shared ones behind its elements' energies and its competing phases."]}}